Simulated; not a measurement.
{"material": "amorphous SiO₂/largely crystalline HfO₂ with an oxide layer of 75% Mo and 25% Te", "family": "dipole layers between amorphous silica and largely crystalline hafnia", "design": {"dopant": "Te", "codopant": "Mo", "share": 75}, "added_cations_1e14_per_cm2": {"Mo": 5.44, "Te": 1.81}, "method": "Learned potentials made this structure. NEP89 quenched the two films, and PET-MAD relaxed them, and then, with every mass set to 25 u, melted the middle of the stack at 5000 K, held it at 3200 K for 4.5 ps, cooled it to 1400 K in 9 ps and then to 100 K, and relaxed it. r²SCAN at 500 eV (PAW, Γ point, dipole correction) then relaxed it for up to 12 steps, towards 0.12 eV/Å. Atoms tagged 0 stayed where the potentials put them, and those tagged 2 moved as one body. The undoped stacks' and crystalline oxides' values were calculated beforehand in the DFT code, with the same PAW files. A threshold shift is the vacuum step of a blank, which is the same stack with a layer of HfO₂, less this stack's.", "check_against_measurements": "This method missed its check: for six elements, differences between mean shifts were 0.32 V off, where 0.25 was allowed and predicting no change gives 0.44. That supports a large change's direction, and not its size. The other quantities are unchecked. No measured shift was compared for Mo. No measured shift was compared for Te.", "limits": "There is no silicon channel, gate metal or fixed charge, and the layer was put at the interface by hand. The potentials have no explicit long-range electrostatics. PET-MAD's energies favour large dipoles more than r²SCAN's do, so it probably exaggerates differences between layers. The slab's free faces can set its gap. The melt's height is fixed by an assumed volume for each oxide, which the added thickness mostly repeats.", "note": "This is one small glass. Its step scatters from glass to glass by 0.6 to 1.2 V, depending on the layer, so only the mean of many is a prediction. A state's shares are as the DFT code divides it among the atoms, and another division would give other shares.", "zero_of_the_shifts": "The blank only adds HfO₂ to HfO₂, which should shift nothing, yet its vacuum step lies 0.26 ± 0.05 V from that of the stack with no layer, for an unknown cause. So the zero of these shifts is unsure by about that much, and those from the blank were mostly more negative than the measured ones.", "threshold_shift_of_all_cells_V": {"mean": -0.479, "standard_error": 0.072, "cells": 123, "mean_from_the_stack_with_no_layer": -0.195}, "r2SCAN": {"vacuum_step_hafnia_less_silica_eV": -0.612, "slab_gap_eV": 1.913, "highest_filled_state_shares": {"O": 0.95, "Si": 0.0, "Hf": 0.04, "Mo": 0.0, "Te": 0.0}, "lowest_empty_state_shares": {"O": 0.36, "Si": 0.01, "Hf": 0.0, "Mo": 0.62, "Te": 0.0}, "threshold_shift_V": -0.162, "largest_force_left_eV_per_angstrom": 0.109, "dopants": {"Mo": {"effective_coordination_number": 3.86, "oxygen_bond_angstrom": 1.774, "share_of_its_oxygens_on_Si": 0.12, "share_of_its_oxygens_on_Hf": 0.33}, "Te": {"effective_coordination_number": 3.1, "oxygen_bond_angstrom": 1.909, "share_of_its_oxygens_on_Si": 0.14, "share_of_its_oxygens_on_Hf": 0.43}}, "Si_O_Si_bridges": 46, "oxygens_on_one_Si": 4, "O_O_bonds": 0}, "structure_from_the_learned_potentials": {"cell_angstrom": [10.5, 10.5, 31.0], "elements": "O O O O O O Si O O O O Si O Si O O O O O O Si Si O O O Si O O Si Si O O Si O O O Si Si O O O Si O Si O Si O O O O O Si Si Si O O Si Si O Si O Si O Si O O O Si O O O Si O O O Hf O O O Hf Hf Hf O O O Hf Hf O O O O O O O O O O O Hf O O Hf O Hf O Hf O O Hf Hf O O Hf O O Hf Hf Hf O O O O O Hf Hf Hf O O O O O O Hf O O O Hf Hf O O Hf Hf O O Mo O O O O Mo O Mo O O Te O O O Mo O O Te O O Mo O Mo O O O O O O O", "tags": "100011010110110101000100011010111101001101001011100110001101101100100010121122221211212212122221111112212112212121122112222121111212211211122212111111111111111111111111111111", "positions_angstrom": [[10.366, 5.064, 13.04], [0.661, 9.747, 8.384], [6.392, 0.08, 6.119], [7.056, 6.276, 8.009], [9.351, 1.599, 11.939], [6.631, 4.495, 9.98], [3.548, 4.322, 8.631], [1.379, 0.846, 12.564], [1.014, 5.761, 5.761], [1.612, 9.325, 10.896], [2.59, 5.345, 15.535], [2.032, 4.522, 6.06], [4.126, 7.058, 11.774], [6.574, 9.384, 10.147], [0.21, 8.219, 6.266], [8.574, 2.17, 9.651], [8.786, 9.761, 7.109], [3.647, 5.326, 9.888], [6.623, 9.384, 8.533], [3.448, 2.837, 9.278], [7.683, 5.137, 8.94], [4.512, 8.574, 12.09], [4.848, 4.446, 7.662], [6.923, 8.059, 6.184], [3.56, 4.6, 5.408], [10.2, 6.456, 9.749], [5.094, 4.585, 12.027], [0.083, 6.417, 8.172], [1.525, 10.317, 9.614], [8.781, 2.547, 8.133], [7.373, 8.13, 10.802], [2.538, 5.083, 12.352], [1.776, 9.773, 12.459], [3.311, 9.418, 12.795], [0.452, 0.403, 6.006], [0.904, 3.23, 11.566], [10.4, 6.648, 6.562], [6.131, 1.59, 6.686], [0.81, 5.656, 10.58], [8.98, 9.473, 12.509], [1.228, 3.154, 5.611], [1.01, 4.781, 11.932], [7.602, 1.926, 7.246], [0.953, 1.858, 6.572], [9.93, 7.876, 10.521], [5.069, 4.354, 6.055], [8.78, 5.731, 9.965], [5.067, 9.288, 10.74], [6.824, 2.514, 11.639], [2.431, 1.623, 7.182], [10.278, 2.245, 7.626], [0.432, 1.719, 11.565], [8.002, 1.594, 11.035], [3.51, 1.493, 8.374], [5.62, 2.829, 5.734], [5.017, 1.381, 7.84], [8.758, 8.103, 11.635], [6.568, 4.111, 11.57], [8.871, 6.285, 6.076], [3.852, 5.494, 11.5], [0.727, 1.14, 10.083], [7.275, 6.494, 6.417], [8.733, 7.045, 12.851], [8.841, 5.522, 13.378], [2.263, 4.556, 7.672], [8.531, 4.134, 8.001], [7.321, 0.188, 10.712], [10.399, 9.663, 6.938], [6.222, 5.468, 5.662], [3.064, 0.186, 9.183], [0.812, 9.064, 13.58], [7.186, 9.444, 6.998], [9.383, 4.1, 19.86], [4.08, 10.195, 25.58], [2.252, 6.607, 20.023], [9.388, 7.972, 21.441], [9.316, 2.548, 23.578], [7.576, 7.755, 25.534], [7.582, 10.198, 25.582], [5.827, 3.796, 25.162], [5.76, 2.783, 21.473], [7.579, 1.137, 24.057], [2.363, 1.076, 20.165], [6.752, 2.423, 17.337], [4.078, 2.502, 25.529], [0.469, 0.349, 20.08], [4.082, 6.382, 24.056], [9.329, 0.018, 23.768], [2.465, 7.972, 16.6], [4.077, 4.945, 25.588], [4.096, 3.932, 21.721], [2.322, 2.542, 23.577], [0.582, 4.942, 25.592], [9.324, 7.796, 23.576], [5.831, 0.019, 23.765], [5.943, 9.336, 19.917], [0.504, 1.413, 21.891], [5.951, 1.382, 19.965], [2.345, 2.714, 21.462], [7.68, 6.656, 21.838], [0.578, 3.899, 21.713], [5.832, 9.047, 25.154], [5.825, 2.545, 23.574], [3.968, 5.37, 20.139], [7.577, 4.947, 25.592], [9.272, 2.82, 21.456], [7.417, 3.961, 21.349], [0.572, 2.5, 25.532], [9.326, 3.797, 25.166], [5.872, 7.912, 21.406], [5.831, 5.266, 23.772], [4.159, 1.369, 21.889], [7.579, 6.385, 24.062], [5.038, 6.595, 15.62], [3.996, 9.117, 21.522], [2.333, 9.044, 25.155], [0.583, 6.379, 24.06], [7.556, 0.088, 20.316], [5.243, 3.737, 19.478], [2.338, 7.791, 23.57], [7.572, 2.504, 25.535], [4.086, 7.753, 25.528], [9.33, 5.27, 23.78], [2.341, 7.941, 21.491], [4.079, 1.133, 24.054], [0.621, 5.247, 20.175], [0.55, 6.653, 21.947], [7.675, 9.165, 21.735], [7.528, 1.419, 21.957], [0.588, 7.75, 25.526], [3.186, 9.205, 18.983], [2.331, 5.264, 23.769], [9.33, 9.048, 25.16], [0.729, 9.182, 21.281], [7.561, 5.134, 17.882], [0.58, 10.191, 25.585], [7.765, 5.443, 19.95], [4.258, 0.106, 20.137], [4.085, 6.63, 21.891], [2.327, 0.016, 23.766], [0.578, 1.132, 24.059], [2.328, 3.796, 25.162], [8.005, 10.419, 17.798], [5.832, 7.794, 23.57], [0.343, 3.247, 17.304], [9.725, 0.836, 14.461], [9.235, 9.333, 19.728], [3.908, 5.783, 18.115], [4.214, 0.993, 18.149], [9.22, 9.191, 17.728], [6.042, 0.814, 14.146], [9.642, 9.692, 14.288], [9.136, 3.248, 16.507], [9.435, 6.624, 19.932], [2.443, 9.696, 17.343], [7.696, 4.707, 12.568], [0.686, 4.839, 18.038], [5.878, 6.375, 20.052], [5.132, 2.554, 18.013], [4.299, 3.428, 16.839], [0.704, 9.584, 18.291], [7.551, 4.277, 16.237], [8.592, 5.46, 14.985], [5.661, 8.6, 13.245], [6.092, 9.713, 14.671], [0.553, 1.865, 18.395], [3.555, 6.374, 16.456], [8.438, 7.715, 17.625], [5.026, 9.578, 16.01], [1.39, 2.949, 16.027], [10.14, 9.19, 16.032], [9.193, 1.35, 20.069], [7.863, 9.264, 14.972], [2.341, 4.034, 19.927]]}, "structure_after_r2SCAN": {"cell_angstrom": [10.5, 10.5, 31.0], "elements": "O O O O O O Si O O O O Si O Si O O O O O O Si Si O O O Si O O Si Si O O Si O O O Si Si O O O Si O Si O Si O O O O O Si Si Si O O Si Si O Si O Si O Si O O O Si O O O Si O O O Hf O O O Hf Hf Hf O O O Hf Hf O O O O O O O O O O O Hf O O Hf O Hf O Hf O O Hf Hf O O Hf O O Hf Hf Hf O O O O O Hf Hf Hf O O O O O O Hf O O O Hf Hf O O Hf Hf O O Mo O O O O Mo O Mo O O Te O O O Mo O O Te O O Mo O Mo O O O O O O O", "tags": "100011010110110101000100011010111101001101001011100110001101101100100010121122221211212212122221111112212112212121122112222121111212211211122212111111111111111111111111111111", "positions_angstrom": [[10.39, 4.979, 12.866], [0.661, 9.747, 8.384], [6.392, 0.08, 6.119], [7.056, 6.276, 8.009], [9.414, 1.598, 12.005], [6.637, 4.454, 9.96], [3.548, 4.322, 8.631], [1.412, 0.626, 12.601], [1.014, 5.761, 5.761], [1.738, 9.217, 10.824], [3.388, 4.77, 15.27], [2.032, 4.522, 6.06], [4.288, 7.008, 11.756], [6.714, 9.354, 10.142], [0.21, 8.219, 6.266], [8.636, 2.179, 9.667], [8.786, 9.761, 7.109], [3.677, 5.342, 9.867], [6.623, 9.384, 8.533], [3.448, 2.837, 9.278], [7.683, 5.137, 8.94], [4.671, 8.52, 12.075], [4.848, 4.446, 7.662], [6.923, 8.059, 6.184], [3.56, 4.6, 5.408], [10.26, 6.298, 9.745], [5.09, 4.484, 11.991], [0.083, 6.417, 8.172], [1.549, 10.271, 9.612], [8.781, 2.547, 8.133], [7.559, 8.097, 10.727], [2.548, 5.163, 12.292], [1.912, 9.599, 12.396], [3.468, 9.365, 12.749], [0.452, 0.403, 6.006], [1.151, 3.045, 11.738], [10.4, 6.648, 6.562], [6.131, 1.59, 6.686], [0.819, 5.286, 10.392], [9.175, 9.361, 12.477], [1.228, 3.154, 5.611], [1.089, 4.637, 11.859], [7.602, 1.926, 7.246], [0.953, 1.858, 6.572], [10.141, 7.666, 10.628], [5.069, 4.354, 6.055], [8.776, 5.72, 9.966], [5.218, 9.247, 10.74], [6.865, 2.45, 11.632], [2.431, 1.623, 7.182], [10.278, 2.245, 7.626], [0.512, 1.595, 11.659], [8.092, 1.574, 11.052], [3.51, 1.493, 8.374], [5.62, 2.829, 5.734], [5.017, 1.381, 7.84], [8.898, 7.989, 11.632], [6.576, 4.043, 11.545], [8.871, 6.285, 6.076], [3.907, 5.47, 11.478], [0.726, 1.05, 10.151], [7.275, 6.494, 6.417], [8.775, 6.97, 12.886], [8.896, 5.41, 13.318], [2.263, 4.556, 7.672], [8.531, 4.134, 8.001], [7.477, 0.141, 10.714], [10.399, 9.663, 6.938], [6.222, 5.468, 5.662], [3.064, 0.186, 9.183], [1.021, 8.709, 13.421], [7.186, 9.444, 6.998], [10.12, 3.511, 19.606], [4.814, 9.597, 25.328], [2.99, 6.031, 19.77], [10.109, 7.358, 21.209], [10.051, 1.95, 23.327], [8.311, 7.157, 25.283], [8.316, 9.6, 25.331], [6.562, 3.198, 24.911], [6.488, 2.197, 21.236], [8.313, 0.54, 23.806], [3.071, 0.515, 19.884], [7.665, 1.797, 17.243], [4.812, 1.904, 25.278], [1.203, -0.241, 19.826], [4.817, 5.784, 23.805], [10.064, -0.58, 23.517], [3.0, 7.375, 16.376], [4.811, 4.347, 25.336], [4.835, 3.352, 21.481], [3.057, 1.944, 23.326], [1.317, 4.344, 25.34], [10.059, 7.198, 23.325], [6.566, -0.579, 23.514], [6.647, 8.761, 19.67], [1.241, 0.817, 21.636], [6.674, 0.803, 19.714], [3.082, 2.131, 21.211], [8.419, 6.048, 21.587], [1.312, 3.301, 21.456], [6.566, 8.449, 24.903], [6.559, 1.948, 23.323], [4.704, 4.8, 19.888], [8.312, 4.349, 25.34], [10.005, 2.224, 21.2], [8.154, 3.36, 21.102], [1.307, 1.902, 25.281], [10.061, 3.199, 24.915], [6.585, 7.337, 21.151], [6.565, 4.668, 23.521], [4.882, 0.775, 21.618], [8.314, 5.787, 23.811], [5.655, 6.291, 15.374], [4.692, 8.538, 21.213], [3.067, 8.446, 24.903], [1.317, 5.781, 23.808], [8.266, -0.499, 20.088], [6.01, 3.181, 19.256], [3.073, 7.193, 23.319], [8.306, 1.906, 25.283], [4.821, 7.155, 25.276], [10.065, 4.672, 23.528], [3.063, 7.348, 21.25], [4.813, 0.535, 23.803], [1.36, 4.657, 19.929], [1.284, 6.054, 21.696], [8.376, 8.557, 21.496], [8.254, 0.828, 21.709], [1.322, 7.152, 25.275], [3.856, 8.693, 18.653], [3.065, 4.666, 23.518], [10.064, 8.451, 24.908], [1.464, 8.587, 21.01], [8.213, 4.517, 17.666], [1.315, 9.593, 25.334], [8.494, 4.849, 19.71], [4.968, -0.459, 19.84], [4.814, 6.048, 21.641], [3.062, -0.582, 23.514], [1.312, 0.534, 23.808], [3.063, 3.198, 24.911], [8.606, 9.796, 17.69], [6.566, 7.197, 23.319], [1.093, 2.725, 17.024], [10.02, 0.402, 14.618], [9.948, 8.715, 19.538], [4.65, 5.237, 17.852], [4.937, 0.557, 17.882], [9.797, 8.546, 17.599], [6.356, 0.492, 14.546], [9.904, 9.287, 14.258], [9.956, 2.946, 16.106], [10.17, 6.031, 19.684], [3.06, 9.131, 17.042], [7.709, 4.67, 12.507], [1.488, 4.283, 17.797], [6.612, 5.808, 19.81], [5.994, 2.015, 17.786], [5.397, 2.989, 16.532], [1.326, 9.026, 17.993], [8.196, 3.66, 16.038], [8.796, 5.205, 14.915], [5.851, 8.527, 13.196], [6.388, 9.324, 14.774], [1.212, 1.345, 18.122], [4.225, 5.874, 16.227], [8.954, 7.1, 17.557], [5.347, 8.982, 16.108], [2.191, 2.376, 15.801], [10.531, 8.508, 15.82], [9.925, 0.738, 19.833], [8.141, 8.837, 14.97], [3.092, 3.457, 19.687]]}, "run_times": ["melt and quench of 2 cells with the learned potential PET-MAD, 64 runs (174 atoms): 2,649 to 7,517 s each on 4 vCPUs (AMD EPYC, Intel Xeon).", "r²SCAN relaxation, 128 runs (174 atoms): 119 to 996 s each on 16 vCPUs (AMD EPYC, Intel Xeon).", "HSE06 single point, 4 runs (174 atoms): 611 to 1,104 s each on 16 vCPUs (AMD EPYC, Intel Xeon)."]}